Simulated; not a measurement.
{"formula": "Y5Ru2Sn", "space_group": "I4/mcm", "property": "Mössbauer parameters", "of": {"nucleus": "119Sn"}, "method": {"name": "r²SCAN", "program": "dft", "known_error": "In our tests its isomer shifts missed 27 measured ones by 0.12 mm/s on average, and its splittings were typically a quarter off, and too large for tin(II)."}, "notes": ["The parameters are for atoms at rest. Velocities are for the γ ray of 23.87 keV. The splitting has the sign of eQVzz, for the excited level's tabulated quadrupole moment Q of −132 mb (Stone, IAEA, INDC(NDS)-0833, 2021).", "The hyperfine field rests on the calculated magnetic order, leaves out its orbital and dipolar parts, and isn't given as a value. At Sb in Pd₂MnSb it was 15% too large (Phys. Rev. C 13, OSTI 7362589).", "The isomer shift is against CaSnO₃ or SnO₂, from the density at the nucleus by a straight line that is fitted to the measured shifts of 27 sites. How well it ranks similar crystals hasn't been tested.", "Spin–orbit coupling is left out, which can move the gradients at and beside Sn. In our tests it moved some heavy elements' by next to nothing, and Bi's in Bi₂Se₃ by over half.", "The gradients are those of the magnetic state, whose order, uneven filling of the orbitals or slight distortion can give a site a gradient or an asymmetry that the structure's symmetry forbids."], "caution": "The crystal's structure or ground state is in some doubt; see the notes after the results.", "structure": {"cell": {"a": 7.693, "c": 13.709}, "sites": [["Y", "4c", 0, 0, 0], ["Y", "16l", 0.1601, 0.6601, 0.1336], ["Ru", "8h", 0.3611, 0.8611, 0], ["Sn", "4a", 0, 0, 0.25]], "relaxed_in": "r²SCAN", "starting_structure": "a calculated one from the Alexandria database"}, "values": {"sites": {"Sn": {"isomer_shift_mm_per_s": 1.81, "quadrupole_splitting_mm_per_s": 0.07, "Vzz_1e21_V_per_m2": -0.79, "asymmetry": 0, "Vzz_axis": "along c (towards a neighbouring Y)", "contact_hyperfine_field_T": null}}}, "ground_state": {"method": "r²SCAN", "program": "dft", "energy_above_hull_meV_per_atom": 22, "magnetic_order": "ferromagnetic", "kind_of_order_is_decided_in_this_method": false}, "notes_on_the_results": {"notes": ["At Sn the calculation gives a contact hyperfine field of +1.3 T, counted as positive along the crystal's net spin moment.", "By Löwdin's projections, Sn's valence shell holds 1.39 s and 3.40 p electrons, of which the p orbital along the axis of Vzz holds 1.13 electrons, and the two across it 1.14 each on average. These counts move charge from anions to cations, so they compare only between sites with like neighbours, and to about 0.03 electron. In our tests an imbalance of under 0.2 electron followed the gradient poorly. In a few test crystals an s electron was worth about +3.6 mm/s of shift, and a p electron −0.4.", "The remaining notes are on the crystal's structure and ground state.", "The magnetic order is undecided, since the lowest states are too close to rank with confidence. DFT often gives a metal weak moments that the real one lacks, so this one's may not be real."]}, "run_times": {"this_property": ["r²SCAN single point with electric field gradients, 2 runs (16 atoms, spin-polarised): 38 s (245 k-points) and 72 s (600 k-points) on 16 vCPUs (AMD EPYC).", "r²SCAN single point (16 atoms, 245 k-points, spin-polarised): 54 s on 16 vCPUs (AMD EPYC).", "Together these used 44 vCPU-minutes."]}}